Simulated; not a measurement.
{"formula": "Co2FeS4", "space_group": "Fd-3m", "property": "magnetic ordering temperature, exchange couplings and magnons", "method": {"name": "r²SCAN linear response, with a classical Monte Carlo", "program": "The DFT code and UppASD 6.0.2"}, "notes": ["These values belong to the calculated collinear order, which may well not be the real one, and another order would have others.", "The spins are turned slightly, with all the electrons free to relax, and the energy is mapped on E = −Σ J e·e over pairs of unit vectors, so a positive J favours parallel spins.", "The magnons are from linear spin-wave theory without anisotropy.", "The Curie–Weiss temperature is much rougher than an ordering temperature, and can have the wrong sign where couplings compete.", "A coupling's neighbours are the number of such pairs that an atom of its first site has, on average.", "With the same couplings, quantum spins S would have mean-field and Curie–Weiss temperatures (S + 1)/S times as large as these classical ones.", "The remaining notes are on the crystal's structure and ground state.", "r²SCAN's large moments can open a gap in a chalcogenide or pnictide of Fe, Co or Ni that is really a metal, as FeSe is, though a real gap may also be over twice as wide.", "r²SCAN can choose the wrong magnetic order, or give one to a crystal that really has none."], "caution": "Some of these results are doubtful; see the notes after them.", "structure": {"origin_choice": 2, "cell": {"a": 9.522}, "sites": [["Co", "16c", 0, 0, 0], ["Fe", "8b", 0.375, 0.375, 0.375], ["S", "32e", 0.2371, 0.2371, 0.2371]], "relaxed_in": "r²SCAN", "starting_structure": "a calculated one from the Open Quantum Materials Database"}, "values": {"neel_temperature_K": 178, "mean_field_temperature_K": 254, "curie_weiss_temperature_K": -290, "model_keeps_the_order": true, "magnon_bandwidth_meV": 38, "fastest_magnon_speed_km_per_s": 24, "slowest_magnon_speed_km_per_s": 8.6, "mean_spins_with_what_they_induce_μB": {"Fe": 3.69}, "chief_couplings": [{"pair": "Fe–Fe", "distance_Å": 4.12, "neighbours": 4, "spins": "opposed", "J_meV": -15.2}, {"pair": "Fe–Fe", "distance_Å": 6.73, "neighbours": 4, "spins": "parallel", "J_meV": -1.3}, {"pair": "Fe–Fe", "distance_Å": 6.73, "neighbours": 8, "spins": "parallel", "J_meV": -0.2}, {"pair": "Fe–Fe", "distance_Å": 7.9, "neighbours": 4, "spins": "opposed", "J_meV": -4.1}, {"pair": "Fe–Fe", "distance_Å": 7.9, "neighbours": 8, "spins": "opposed", "J_meV": 0.9}]}, "ground_state": {"method": "r²SCAN", "program": "dft", "energy_above_hull_meV_per_atom": 21, "magnetic_order": "antiferromagnetic", "kind_of_order_is_decided_in_this_method": false}, "notes_on_the_results": {"notes": ["In this calculation it is an insulator, with a gap of 0.29 eV. That is judged on a k-mesh, between whose points so narrow a gap may close.", "All of one atom's couplings add up to: Fe +65.6 meV. In such a sum each counts as positive where it favours this order. The model fades them out between 7 and 14 Å, and each sum is of the faded ones, though the chief couplings are given whole. Pairs that the crystal's symmetry relates have different couplings in this order, which no Heisenberg model on a rigid lattice would give. One cause may be that the order strains the cell, so that the pairs' lengths differ from those listed by up to 0.03 Å. The couplings are therefore averaged for all but the magnons, and then add up to: Fe +65.6 meV. In the model, parallel spins lie 70 meV per spin above this order, with the structure held.", "In the model this order is stable against every small turn, so no spiral, canting or other order lies lower.", "The response is on a k-mesh of 125 points, with a smearing of 0.05 eV.", "For Cr, Mn, Fe and Ni, r²SCAN's couplings are usually too strong (judging by Alaei et al., arXiv:2504.15764). Classical spins order too low, which partly hides that in the temperature.", "The remaining notes are on the crystal's structure and ground state.", "The magnetic order is undecided, since the states that were compared may fill their orbitals differently.", "A distortion to a lower symmetry strains the crystal by up to 0.5% and shifts atoms by up to 0.01 Å, which is averaged out in the structure that is given."]}, "run_times": {"this_property": ["r²SCAN single point (14 atoms, 75 k-points, spin-polarised, light settings): 16 s on 4 vCPUs (AMD EPYC).", "r²SCAN single point with exchange couplings (14 atoms, 5×5×5 k-mesh, spin-polarised): 5.6 min on 16 vCPUs (Intel Xeon).", "UppASD, classical Heisenberg Monte Carlo temperature scan with the model's ground state and spin waves (2 spins and 98 couplings per cell, supercells of some thousands of spins): 6.5 min on 2 vCPUs (AMD EPYC).", "Together these used 1.7 vCPU-hours."]}}